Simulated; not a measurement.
{"formula": "Rh2MnGe", "space_group": "Fm-3m", "property": "phonon spectrum", "method": {"name": "harmonic phonons by finite displacements in r²SCAN", "program": "The DFT code for the forces and phonopy 4.13 for the interpolation, with our own scripts for the force constants and sums", "known_error": "In our tests on crystals that r²SCAN makes magnetic metals, the highest optical frequency at Γ, without any longitudinal shift, was typically 4% from the measured one and at worst 19% (12 crystals), but it gave a stable ferromagnet (hcp Co) a large imaginary mode in two programs."}, "notes": ["The force constants are from frozen waves at 6 distinct wavevectors, on a superlattice that is at least 12 Å across.", "The electrons are smeared by 0.15 eV, which weakens any anomaly that comes from the Fermi surface.", "The sums over the modes are given whether or not the crystal survives to each temperature, and leave out anharmonicity, thermal expansion, the electrons' part and the spins' part.", "The k-points can move a metal's low modes far: in our tests a denser mesh raised one by half in one metal, and made a large imaginary one real in another.", "An instability that the Fermi surface causes between the calculated wavevectors could be missed, as could a weak one to a uniform strain.", "The Debye temperature is that of a Debye spectrum with the same mean frequency, and can lie far from the usual one, which rests on the sound waves.", "The dispersion's lines are in the reciprocal axes of the conventional cell, and run from Γ up to the wave that doubles the primitive cell. A point with * is interpolated, which is least sure for the lowest branches, and can make a real mode imaginary.", "The remaining notes are on the crystal's structure and ground state.", "r²SCAN can give a metal moments that are too large, or that the real one lacks, and can choose the wrong order."], "structure": {"cell": {"a": 6.036}, "sites": [["Rh", "8c", 0.25, 0.25, 0.25], ["Mn", "4a", 0, 0, 0], ["Ge", "4b", 0.5, 0.5, 0.5]], "relaxed_in": "r²SCAN", "starting_structure": "a calculated one from the Materials Project"}, "values": {"has_imaginary_modes": false, "highest_frequency_cm-1": 267, "optical_frequencies_at_gamma_cm-1": [181, 181, 181, 183, 183, 183, 248, 248, 248], "frequencies_at_zone_boundary_cm-1": {"L": [110, 110, 128, 128, 159, 159, 191, 191, 191, 251, 251, 251], "X": [118, 118, 128, 128, 131, 168, 173, 173, 193, 263, 263, 267]}, "dispersion_cm-1": {"(ζ, 0, 0)": {"ζ = 0": [0, 0, 0, 181, 181, 181, 183, 183, 183, 248, 248, 248], "ζ = 1/4*": [43, 43, 68, 164, 164, 177, 183, 192, 192, 249, 250, 250], "ζ = 1/2": [81, 81, 128, 144, 144, 161, 182, 190, 190, 255, 255, 256], "ζ = 3/4*": [111, 111, 128, 128, 141, 172, 176, 180, 180, 261, 261, 264], "ζ = 1": [118, 118, 128, 128, 131, 168, 173, 173, 193, 263, 263, 267]}, "(ζ, ζ, 0)": {"ζ = 0": [0, 0, 0, 181, 181, 181, 183, 183, 183, 248, 248, 248], "ζ = 1/4*": [45, 58, 99, 156, 158, 176, 181, 190, 197, 248, 251, 252], "ζ = 1/2": [84, 102, 136, 138, 156, 161, 178, 178, 200, 252, 254, 256], "ζ = 3/4*": [110, 126, 129, 135, 144, 152, 170, 174, 204, 259, 259, 260], "ζ = 1": [118, 118, 128, 128, 131, 168, 173, 173, 193, 263, 263, 267]}, "(ζ, ζ, ζ)": {"ζ = 0": [0, 0, 0, 181, 181, 181, 183, 183, 183, 248, 248, 248], "ζ = 1/8*": [31, 31, 65, 165, 173, 173, 187, 187, 192, 249, 249, 250], "ζ = 1/4*": [62, 62, 117, 152, 160, 160, 190, 190, 195, 249, 249, 253], "ζ = 3/8*": [91, 91, 142, 142, 149, 154, 191, 191, 192, 250, 250, 252], "ζ = 1/2": [110, 110, 128, 128, 159, 159, 191, 191, 191, 251, 251, 251]}}, "density_of_states": {"bin_width_cm-1": 20, "percent_of_modes": [0, 0, 1, 2, 4, 8, 16, 15, 12, 15, 2, 0, 22, 3]}, "mean_frequency_cm-1": 175, "mean_frequency_by_element_cm-1": {"Rh": 153, "Mn": 226, "Ge": 167}, "debye_temperature_of_the_mean_frequency_K": 335, "widest_gap_cm-1": 39, "branch_groups": [{"branches": 9, "range_cm-1": [0, 209], "kinetic_energy_percent": {"Rh": 60, "Ge": 32}}, {"branches": 3, "range_cm-1": [248, 267], "kinetic_energy_percent": {"Mn": 75, "Rh": 20}}], "zero_point_energy_meV_per_atom": 32.5, "vibrational_free_energy_meV_per_atom": {"50 K": 32, "100 K": 29, "200 K": 13, "298 K": -15, "600 K": -143, "1000 K": -371}, "vibrational_entropy_J_per_K_mol_atoms": {"50 K": 2.1, "100 K": 9.3, "200 K": 22.4, "298 K": 31.4, "600 K": 48.3, "1000 K": 60.9}, "isochoric_heat_capacity_J_per_K_mol_atoms": {"50 K": 5.7, "100 K": 15.2, "200 K": 21.7, "298 K": 23.4, "600 K": 24.5, "1000 K": 24.8}, "isochoric_specific_heat_at_298_K_J_per_g_K": 0.281, "mean_on_site_force_constant_N_per_m": {"Rh": 155, "Mn": 175, "Ge": 125}, "rms_displacement_along_one_axis_at_298_K_Å": {"Rh": 0.068, "Mn": 0.067, "Ge": 0.071}, "rms_displacement_along_one_axis_at_0_K_Å": {"Rh": 0.035, "Mn": 0.039, "Ge": 0.039}}, "ground_state": {"method": "r²SCAN", "program": "dft", "energy_above_hull_meV_per_atom": 0, "magnetic_order": "ferromagnetic"}, "notes_on_the_results": {"notes": ["The zone's boundary is listed only where a wave doubles the cell. The softest mode there has 77% of its kinetic energy on Rh and 23% on Mn, and moves the atoms mostly across the wavevector.", "The forces are those of its calculated ferromagnetic order at 0 K."]}, "run_times": {"this_property": ["r²SCAN single point (4 atoms, 3,456 k-points, spin-polarised): 18 s on 4 vCPUs (AMD EPYC).", "r²SCAN single point, 11 runs (spin-polarised): from 60 s (4 atoms, 3,456 k-points) to 3.5 min (16 atoms, 864 k-points) on 16 vCPUs (AMD EPYC), summing to 24 min.", "phonopy, phonon spectrum and thermal properties from given force constants (4 atoms): 2 s on 4 vCPUs (Intel Xeon).", "phonopy, phonon density of states from given force constants (4 atoms): 2 s on 4 vCPUs (Intel Xeon).", "phonopy, phonon dispersion from given force constants (4 atoms): 2 s on 4 vCPUs (Intel Xeon).", "Together these used 6.4 vCPU-hours."]}}